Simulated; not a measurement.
{"material": "amorphous Ca₀.₉Zn₀.₁O₁ on Si", "family": "amorphous insulators on silicon, germanium and other cubic channels", "design": {"channel": "Si", "host": "Ca", "guest": "Zn", "share": 0.1, "nitrogen": 0}, "what": "one cell of amorphous Ca₀.₉Zn₀.₁O₁", "formula": "Ca51Zn6O57", "method": "Quenched from the melt with the learned potential PET-MAD, which also gave the vibrations, and relaxed with its cell in r²SCAN (our DFT code). The gap with vibrations is from one snapshot, so its difference from the gap at rest is noisy. A gap is at Γ. It passes over one filled level for every 20 anions, and up to as many empty ones that are spread over fewer than ten atoms. Our DFT code is version 0.2.0, and VASP is version 6.6.1, in our patched build r10. PET-MAD gives forces in two ways, as the gradient of its energy and by a quicker direct prediction, which needn't agree with it. This cell was quenched with the gradient, and the glasses in the method's own check against measurements with the direct forces. The optical permittivity is from r²SCAN in VASP.", "check_against_measurements": {"summary": "This method failed its check, against internal photoemission from one group on 12 channels and photoemission from seven groups on silicon. Between channels, a change in the insulator's conduction edge over the channel's valence edge was 0.68 eV off (root mean square), where 0.5 was allowed and predicting no change gives 0.70. A change of insulator was 0.69 eV off for electrons, against 0.64, and 0.87 for holes, against 0.92. Without silica, both were about twice as far off as predicting no change. Against internal photoemission, the conduction edges of insulators other than silica lay 0.5 eV too low on silicon, on average, and 0.5 eV too high on germanium. Barriers for holes were 0.7 eV too high on average, and Al₂O₃'s and HfO₂'s on silicon 0.9 to 2.3 eV too high. Nine of the alloy channels weren't compared, SiGe among them. The channel's gap, which the barrier for electrons subtracts, is unchecked, as are the density, the permittivity and the bonds.", "properties": {}}, "caveats": ["By our own rule, a cell is partly crystallised if its cations' strongest Bragg peak is over half a perfect crystal's. Glassy ones have 0.15 to 0.4 of it, and some lie between.", "The hybrid's gaps of these glasses can miss those of real films by about 2 eV either way. Silica's is 9.9 eV against a measured 8.9 (Afanas'ev and Stesmans, 2000)."], "quench_ps": 13.8, "partly_crystallised": false, "density_g_cm3": 3.165, "optical_permittivity_zz": 3.395, "gap_ev": {"r2scan": 2.965, "hse06": 3.944, "dielectric_dependent_pbe0": 5.052, "dielectric_dependent_pbe0_with_vibrations": 4.774}, "cations": {"Ca": {"anions_around": 5.314, "median_bond_angstrom": 2.349}, "Zn": {"anions_around": 4.0, "median_bond_angstrom": 1.98}}, "largest_force_left_ev_angstrom": 0.022, "structure_from_learned_potential": {"lattice_angstrom": [[12.112, 0.0, 0.0], [0.0, 12.112, 0.0], [0.0, 0.0, 12.112]], "sites_fractional": [["O", 0.5229, 0.5034, 0.939], ["O", 0.9025, 0.6833, 0.4995], ["O", 0.7619, 0.3632, 0.8944], ["Ca", 0.1158, 0.201, 0.7328], ["O", 0.7241, 0.1534, 0.6219], ["Ca", 0.2818, 0.804, 0.1356], ["Ca", 0.0784, 0.8363, 0.2324], ["Zn", 0.9854, 0.8058, 0.5671], ["Ca", 0.7839, 0.5421, 0.5567], ["Ca", 0.1337, 0.0083, 0.5206], ["Ca", 0.0249, 0.572, 0.4067], ["O", 0.5314, 0.1627, 0.8996], ["O", 0.9232, 0.4234, 0.4958], ["O", 0.1675, 0.5795, 0.542], ["O", 0.0057, 0.5791, 0.7786], ["Ca", 0.2326, 0.0866, 0.0223], ["Ca", 0.9085, 0.023, 0.0337], ["Ca", 0.4131, 0.7583, 0.6258], ["Zn", 0.6126, 0.7598, 0.7442], ["Ca", 0.9078, 0.0002, 0.7127], ["O", 0.1644, 0.3311, 0.6021], ["Ca", 0.0303, 0.4468, 0.6534], ["Ca", 0.7059, 0.1975, 0.9678], ["Ca", 0.6179, 0.0566, 0.733], ["O", 0.4359, 0.7376, 0.0682], ["O", 0.4782, 0.1426, 0.6407], ["O", 0.6868, 0.0431, 0.0743], ["Ca", 0.7654, 0.196, 0.2209], ["Ca", 0.6065, 0.4272, 0.2905], ["Ca", 0.8799, 0.7087, 0.7919], ["O", 0.6736, 0.2863, 0.3898], ["O", 0.2447, 0.0981, 0.6577], ["Ca", 0.2416, 0.9313, 0.7258], ["O", 0.9054, 0.8522, 0.9121], ["O", 0.1304, 0.4458, 0.2826], ["O", 0.6714, 0.4187, 0.6467], ["Ca", 0.0401, 0.2376, 0.9741], ["O", 0.7946, 0.6035, 0.9421], ["Ca", 0.7326, 0.9173, 0.9402], ["O", 0.5103, 0.6283, 0.7264], ["O", 0.7866, 0.077, 0.8416], ["Ca", 0.4536, 0.0018, 0.5236], ["O", 0.1434, 0.2175, 0.1486], ["O", 0.2332, 0.2374, 0.8922], ["Zn", 0.2691, 0.4541, 0.6163], ["Ca", 0.206, 0.4166, 0.9137], ["Ca", 0.2838, 0.112, 0.2687], ["Ca", 0.8171, 0.2627, 0.7381], ["Ca", 0.1121, 0.5895, 0.1525], ["O", 0.4136, 0.1308, 0.3985], ["O", 0.735, 0.6788, 0.6863], ["O", 0.222, 0.6929, 0.2705], ["Ca", 0.666, 0.5073, 0.8069], ["O", 0.9923, 0.3269, 0.7988], ["Ca", 0.4543, 0.2917, 0.0306], ["Ca", 0.5337, 0.6708, 0.3298], ["O", 0.3398, 0.9791, 0.9028], ["O", 0.1093, 0.7557, 0.0548], ["Ca", 0.8989, 0.7274, 0.0575], ["Ca", 0.3157, 0.2231, 0.5308], ["O", 0.2923, 0.7653, 0.772], ["Zn", 0.2043, 0.3619, 0.1624], ["Ca", 0.8062, 0.0955, 0.4723], ["Ca", 0.5235, 0.5272, 0.5585], ["Ca", 0.5432, 0.1628, 0.279], ["Ca", 0.7743, 0.6184, 0.2777], ["Zn", 0.4216, 0.5396, 0.8248], ["O", 0.3103, 0.4224, 0.0663], ["O", 0.7047, 0.7845, 0.3477], ["O", 0.8999, 0.1999, 0.0899], ["O", 0.0646, 0.05, 0.9337], ["Ca", 0.7179, 0.9229, 0.2186], ["O", 0.9888, 0.1292, 0.6086], ["Ca", 0.5016, 0.0268, 0.0158], ["O", 0.2798, 0.5078, 0.7692], ["Ca", 0.3012, 0.5142, 0.3823], ["O", 0.8566, 0.917, 0.5462], ["O", 0.0563, 0.8452, 0.7059], ["Ca", 0.1603, 0.659, 0.7177], ["O", 0.7421, 0.8028, 0.085], ["O", 0.6154, 0.2985, 0.1324], ["O", 0.3912, 0.4014, 0.5296], ["Ca", 0.2358, 0.7522, 0.4461], ["O", 0.1525, 0.1381, 0.3979], ["Ca", 0.5952, 0.269, 0.5606], ["O", 0.2015, 0.9684, 0.1811], ["O", 0.5665, 0.8755, 0.6291], ["Ca", 0.6237, 0.6912, 0.0171], ["O", 0.6875, 0.0615, 0.3318], ["Ca", 0.0348, 0.1013, 0.2517], ["Zn", 0.8197, 0.3534, 0.3907], ["O", 0.8121, 0.4286, 0.2393], ["O", 0.4433, 0.5075, 0.2817], ["O", 0.9246, 0.9482, 0.2143], ["O", 0.3013, 0.8917, 0.5503], ["Ca", 0.8911, 0.8284, 0.3689], ["Ca", 0.976, 0.3515, 0.1979], ["Ca", 0.3735, 0.1502, 0.7953], ["Ca", 0.0853, 0.8656, 0.9076], ["O", 0.41, 0.6627, 0.471], ["Ca", 0.7134, 0.7976, 0.5337], ["O", 0.6291, 0.5785, 0.1653], ["O", 0.4097, 0.1363, 0.1284], ["Ca", 0.4081, 0.8056, 0.8992], ["O", 0.6559, 0.561, 0.4249], ["O", 0.9129, 0.2192, 0.3424], ["Ca", 0.4367, 0.5518, 0.1073], ["Ca", 0.7132, 0.446, 0.0629], ["Ca", 0.0401, 0.2593, 0.4761], ["O", 0.0718, 0.8491, 0.4293], ["O", 0.9568, 0.6734, 0.243], ["Ca", 0.9249, 0.4666, 0.9051], ["O", 0.5863, 0.8386, 0.8779], ["O", 0.0537, 0.4328, 0.0391]]}, "structure_after_r2scan": {"lattice_angstrom": [[12.128, 0.098, -0.296], [0.098, 12.073, 0.142], [-0.296, 0.142, 12.006]], "sites_fractional": [["O", 0.5032, 0.576, 0.9221], ["O", 0.9087, 0.6834, 0.5068], ["O", 0.7507, 0.3659, 0.8995], ["Ca", 0.1105, 0.1831, 0.752], ["O", 0.7255, 0.146, 0.6282], ["Ca", 0.2789, 0.817, 0.1293], ["Ca", 0.0748, 0.8349, 0.2327], ["Zn", 0.9899, 0.8097, 0.5729], ["Ca", 0.7888, 0.5418, 0.5606], ["Ca", 0.1369, 0.0041, 0.536], ["Ca", 0.0277, 0.5719, 0.4116], ["O", 0.5078, 0.1539, 0.8939], ["O", 0.9301, 0.4235, 0.5005], ["O", 0.1778, 0.5846, 0.5349], ["O", 0.0151, 0.5746, 0.7836], ["Ca", 0.227, 0.0797, 0.0231], ["Ca", 0.9028, 0.0323, 0.0219], ["Ca", 0.4275, 0.7616, 0.6079], ["Zn", 0.6149, 0.7613, 0.744], ["Ca", 0.8944, 0.0073, 0.7214], ["O", 0.1712, 0.3209, 0.6157], ["Ca", 0.0372, 0.4378, 0.6641], ["Ca", 0.6796, 0.1981, 0.9695], ["Ca", 0.6092, 0.0574, 0.7335], ["O", 0.448, 0.7426, 0.1083], ["O", 0.4759, 0.1508, 0.6318], ["O", 0.666, 0.0392, 0.0706], ["Ca", 0.7692, 0.1959, 0.2268], ["Ca", 0.6097, 0.4245, 0.2877], ["Ca", 0.8888, 0.7102, 0.7918], ["O", 0.683, 0.2808, 0.3907], ["O", 0.2479, 0.0895, 0.6801], ["Ca", 0.2687, 0.9176, 0.7388], ["O", 0.9014, 0.8635, 0.8989], ["O", 0.1347, 0.4475, 0.2848], ["O", 0.6841, 0.4112, 0.6495], ["Ca", 0.0365, 0.2446, 0.9851], ["O", 0.8, 0.6066, 0.943], ["Ca", 0.7247, 0.9173, 0.9386], ["O", 0.5249, 0.6219, 0.6927], ["O", 0.7763, 0.0835, 0.8541], ["Ca", 0.4567, 0.0062, 0.5183], ["O", 0.1452, 0.2181, 0.1551], ["O", 0.2451, 0.2409, 0.9058], ["Zn", 0.2684, 0.4511, 0.6067], ["Ca", 0.1995, 0.422, 0.9109], ["Ca", 0.2788, 0.1122, 0.2701], ["Ca", 0.8052, 0.2705, 0.7464], ["Ca", 0.1091, 0.5934, 0.1548], ["O", 0.42, 0.1371, 0.3905], ["O", 0.7393, 0.681, 0.6899], ["O", 0.218, 0.6972, 0.269], ["Ca", 0.6581, 0.5167, 0.8011], ["O", 0.9889, 0.3239, 0.8056], ["Ca", 0.4236, 0.2726, 0.0307], ["Ca", 0.5316, 0.6798, 0.3051], ["O", 0.3014, 0.9209, 0.9434], ["O", 0.1005, 0.7578, 0.0534], ["Ca", 0.9029, 0.733, 0.0551], ["Ca", 0.3128, 0.2223, 0.5187], ["O", 0.3242, 0.736, 0.7621], ["Zn", 0.2017, 0.3664, 0.1604], ["Ca", 0.8086, 0.0959, 0.4776], ["Ca", 0.5232, 0.5266, 0.5326], ["Ca", 0.5441, 0.1536, 0.2668], ["Ca", 0.7762, 0.6171, 0.2779], ["Zn", 0.4063, 0.5787, 0.7877], ["O", 0.3091, 0.4247, 0.0664], ["O", 0.7063, 0.7827, 0.3437], ["O", 0.9011, 0.201, 0.0982], ["O", 0.057, 0.0649, 0.9224], ["Ca", 0.7189, 0.9231, 0.2144], ["O", 0.9907, 0.122, 0.6134], ["Ca", 0.4874, 0.0077, 0.0096], ["O", 0.274, 0.4975, 0.7626], ["Ca", 0.3019, 0.5254, 0.3708], ["O", 0.8579, 0.915, 0.5536], ["O", 0.0796, 0.8407, 0.7101], ["Ca", 0.1642, 0.6584, 0.7111], ["O", 0.747, 0.8045, 0.0835], ["O", 0.6054, 0.2968, 0.127], ["O", 0.3878, 0.3998, 0.521], ["Ca", 0.2374, 0.7583, 0.4423], ["O", 0.1621, 0.1379, 0.4101], ["Ca", 0.5991, 0.2681, 0.5537], ["O", 0.1883, 0.972, 0.187], ["O", 0.574, 0.8827, 0.6261], ["Ca", 0.6319, 0.6883, 0.0184], ["O", 0.6926, 0.0574, 0.3317], ["Ca", 0.0342, 0.0956, 0.2561], ["Zn", 0.8251, 0.3525, 0.3973], ["O", 0.8165, 0.423, 0.2417], ["O", 0.4488, 0.508, 0.2821], ["O", 0.9203, 0.9493, 0.2099], ["O", 0.3075, 0.8976, 0.5503], ["Ca", 0.8917, 0.8279, 0.3689], ["Ca", 0.9818, 0.3485, 0.2096], ["Ca", 0.369, 0.199, 0.7708], ["Ca", 0.0881, 0.8764, 0.9075], ["O", 0.4161, 0.6737, 0.4513], ["Ca", 0.7157, 0.7995, 0.5315], ["O", 0.6336, 0.5692, 0.1595], ["O", 0.4007, 0.1166, 0.126], ["Ca", 0.4133, 0.7677, 0.9213], ["O", 0.6648, 0.5565, 0.4189], ["O", 0.918, 0.2151, 0.3496], ["Ca", 0.4417, 0.5485, 0.1027], ["Ca", 0.7241, 0.4383, 0.0698], ["Ca", 0.0431, 0.2527, 0.4879], ["O", 0.0706, 0.8539, 0.4327], ["O", 0.9565, 0.6736, 0.2456], ["Ca", 0.9218, 0.4678, 0.906], ["O", 0.5725, 0.8412, 0.8742], ["O", 0.0534, 0.4317, 0.0443]]}, "run_times": ["r²SCAN and HSE06 on the channel's crystal in our DFT code (8 atoms): 26 s on 16 vCPUs (Intel Xeon).", "melt and quench of the insulator on the channel with PET-MAD, 10 runs (230 atoms): 686 to 2,112 s each on 16 vCPUs (AMD EPYC, Intel Xeon).", "r²SCAN relaxation of the stack in our DFT code, 10 runs (230 atoms): 147 to 583 s each on 16 vCPUs (AMD EPYC, Intel Xeon).", "melt, quench and vibrations of the glass with PET-MAD, on its energy's gradient, 6 runs (114 atoms): 3,669 to 3,876 s each on 4 vCPUs (AMD EPYC).", "r²SCAN relaxation of the glass in our DFT code, 6 runs (114 atoms): 105 to 1,003 s each on 16 vCPUs (AMD EPYC).", "levels of the glass in our DFT code, once with HSE06 and twice with dielectric-dependent PBE0, 6 runs (114 atoms): 354 to 855 s each on 16 vCPUs (AMD EPYC, Intel Xeon)."]}